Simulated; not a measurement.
{"formula": "C12H18N2O4", "space_group": "P2_1", "property": "band gap", "method": {"name": "HSE06, without phonons or spin–orbit coupling, but for the values that name the coupling", "program": "dft", "known_error": "In our tests on crystals of molecules or rare-gas atoms, HSE06's gap was 2 to 4.6 eV narrower than our G₀W₀'s and 3.8 narrower than one measured band gap, though 0.3 above one edge of absorption."}, "notes": ["HSE06's band edges were sought on its k-mesh, at points where the ground state's bands lie at or near their edges, and where its own levels pointed to a narrower gap. So a place that symmetry doesn't fix is usually taken from those bands, and is only rough.", "Coordinates of k are in the reciprocal axes of the conventional cell."], "caution": "The crystal's structure or ground state is in some doubt; see the notes after the results.", "structure": {"cell": {"a": 5.985, "b": 7.62, "c": 13.125, "beta": 101.73}, "sites": [["C", "2a", 0.0708, 0, 0.0916], ["C", "2a", 0.0481, 0.1049, 0.4134], ["C", "2a", 0.0945, 0.1035, 0.5303], ["C", "2a", 0.1529, 0.5999, 0.9402], ["C", "2a", 0.235, 0.432, 0.2093], ["C", "2a", 0.2596, 0.0236, 0.3841], ["C", "2a", 0.2911, 0.535, 0.0437], ["C", "2a", 0.2964, 0.5852, 0.857], ["C", "2a", 0.3497, 0.0896, 0.8439], ["C", "2a", 0.406, 0.1233, 0.7388], ["C", "2a", 0.3911, 0.5423, 0.2888], ["C", "2a", 0.4006, 0.9564, 0.4849], ["H", "2a", 0.0415, 0.8594, 0.0992], ["H", "2a", 0.0126, 0.2392, 0.3862], ["H", "2a", 0.1057, 0.5265, 0.6133], ["H", "2a", 0.1628, 0.0463, 0.1672], ["H", "2a", 0.0867, 0.3899, 0.2397], ["H", "2a", 0.1814, 0.0168, 0.0359], ["H", "2a", 0.1159, 0.7386, 0.9513], ["H", "2a", 0.1927, 0.1567, 0.8508], ["H", "2a", 0.222, 0.915, 0.3293], ["H", "2a", 0.2094, 0.6456, 0.7843], ["H", "2a", 0.3259, 0.3153, 0.1907], ["H", "2a", 0.3228, 0.9487, 0.8533], ["H", "2a", 0.3135, 0.6109, 0.345], ["H", "2a", 0.33, 0.4477, 0.8418], ["H", "2a", 0.352, 0.2472, 0.7013], ["H", "2a", 0.363, 0.1205, 0.3532], ["H", "2a", 0.359, 0.4019, 0.0357], ["H", "2a", 0.4609, 0.6495, 0.8817], ["O", "2a", 0.0198, 0.6671, 0.4126], ["O", "2a", 0.1475, 0.5287, 0.1169], ["O", "2a", 0.4237, 0.3724, 0.5019], ["O", "2a", 0.4762, 0.6519, 0.0735], ["N", "2a", 0.2962, 0.012, 0.5644], ["N", "2a", 0.378, 0.9675, 0.6689]], "relaxed_in": "r²SCAN+rVV10", "starting_structure": "a measured one from the Crystallography Open Database"}, "values": {"band_gap_eV": 5.47, "gap_type": "indirect", "valence_top_at": "zone-boundary point k = (0, 0, 0.5)", "conduction_bottom_at": "zone-boundary point k = (0.5, 0, 0)", "least_direct_gap_eV": 5.52, "least_direct_gap_at": "near k = (0.14, 0, 0.36)", "band_gap_with_spin_orbit_eV": 5.47}, "ground_state": {"method": "r²SCAN+rVV10", "program": "dft", "energy_above_hull_meV_per_atom": 225, "band_gap_eV": 4.41, "magnetic_order": "none"}, "notes_on_the_results": {"notes": ["Spin–orbit coupling doesn't change the gap in r²SCAN on this structure, and so is taken not to change HSE06's.", "The remaining notes are on the crystal's structure and ground state.", "Its volume ends 5% smaller than in the measured structure from which it began. The calculation leaves out thermal and zero-point expansion.", "Another structure of this formula, a measured one (COD 2210806) in space group C2/c, made of separate C₆H₉O₂N molecules, lies 65 meV per atom below the crystal."]}, "run_times": {"this_property": ["HSE06 single point with band energies (72 atoms, 18 k-points, bands at 7 k-points): 58 s on 32 vCPUs (Intel Xeon).", "r²SCAN single point, 2 runs (72 atoms): 10 s (24 k-points) and 35 s (72 k-points) on 16 vCPUs (Intel Xeon).", "r²SCAN single point with band energies, 2 runs (72 atoms, 24 k-points): 33 s (bands at 27 k-points) and 60 s (bands at 56 k-points) on 16 vCPUs (Intel Xeon).", "r²SCAN+SOC single point with band energies (72 atoms, 24 k-points, with a search for the band edges over many further k-points): 3.3 min on 16 vCPUs (Intel Xeon).", "Together these used 2.0 vCPU-hours.", "Of these, the runs added for a study of the band edges with spin–orbit coupling (methods run: r²SCAN, r²SCAN+SOC) used 90 vCPU-minutes.", "A calculation may also rest on runs that weren't added for it."]}}